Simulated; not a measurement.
{"formula": "ZrC", "space_group": "Fm-3m", "property": "sound speeds, the Debye temperature, and rough estimates of the thermal conductivity", "method": {"name": "Christoffel's equation for sound, starting from the crystal as relaxed in optB86b-vdW", "program": "VASP 6.6.1", "run_in": "optB86b-vdW", "by_quantity": ["Debye temperature, longitudinal speed of sound, transverse speed of sound: optB86b-vdW, from the elastic constants"], "in_general": "The elastic constants, from strained cells in the ground state's own method, give the speeds and the Debye temperature. Cahill's model gives the conductivity of a glass, and Slack's formula a rough one for the crystal, with no scattering calculated and the anharmonicity guessed from Poisson's ratio. In our test on 51 measured crystals, with r²SCAN's elastic constants, Slack's was typically off by a factor of 2.6, either way. The ground state's own program gives the stresses. Our own scripts fit the elastic constants to them, and apply the published formulas."}, "structure": {"cell": {"a": 4.694}, "sites": [["Zr", "4a", 0, 0, 0], ["C", "4b", 0.5, 0.5, 0.5]], "relaxed_in": "optB86b-vdW", "starting_structure": "a measured one from the Crystallography Open Database"}, "values": {"longitudinal_sound_speed_of_a_polycrystal_in_km/s": 8.27, "shear_sound_speed_of_a_polycrystal_in_km/s": 5.02, "Debye_mean_of_the_sound_speeds_in_km/s": 5.54, "highest_sound_speed_in_any_direction_in_km/s": 8.56, "lowest_sound_speed_in_any_direction_in_km/s": 4.8, "acoustic_impedance_of_a_polycrystal_in_MRayl": 54.8, "Debye_temperature_from_the_elastic_constants_in_K": 703, "least_lattice_thermal_conductivity_at_300_K_by_Cahill's_model_in_W/(m_K)": 1.39, "lattice_thermal_conductivity_at_300_K_by_Slack's_formula_in_W/(m_K)": null}, "notes_on_the_results": {"notes": ["Sound, from the elastic constants by VASP's optB86b-vdW: in a polycrystal 8.27 km/s lengthwise and 5.02 in shear, from a bulk modulus of 230 GPa, a shear modulus of 167 GPa and a density of 6.63 g/cm³. Its acoustic impedance is 54.8 MRayl.", "The three waves' speeds in km/s are 8.56, 4.80 and 4.80 along a. Over all directions they range from 4.80 to 8.56.", "Debye temperature: 703 K, from a mean speed of 5.54 km/s, which is over the single crystal's directions and weights the slowest waves most.", "Cahill's model gives 1.39 W/(m K) at 300 K for the conductivity that its lattice would have as a glass, which is roughly the least that it could have.", "In optB86b-vdW it is a metal, whose electrons carry and scatter heat, so Slack's estimate is left out."]}, "run_times": {"this_calculation": ["The learned potential PET-OMat, finite-difference Hessian to precondition DFT's relaxation, 2 runs (2 atoms): 1 s each on 4 vCPUs (AMD EPYC).", "VASP, optB86b-vdW relaxation in a fixed cell for the elastic constants, 2 runs (2 atoms, 25×25×25 k-mesh, 1 step): 88 s to 1.8 min each on 16 vCPUs.", "Together these used 52 vCPU-minutes."]}}